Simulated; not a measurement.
{"series": "The ions of HfClₙ, in the gas", "what_changes": "the number of Cl ligands, n", "about": "These values are gathered from the members' own records, and the series may have further members that aren't given here. A pair of members is compared in the methods that have both. The methods disagree on it if two put it in opposite orders, each by more than any stated margin, and it's otherwise too close to tell if one is within that margin. Signs are counted likewise. A percentage is null where the mean size is within the margin. Agreement between methods doesn't show that they're right.", "quantities": [{"quantity": "the vertical ionisation energy, in eV", "methods_and_checks": ["Single points in PySCF, in a triple-zeta basis with diffuse functions (quadruple zeta for CCSD(T)), on ωB97X-D3(BJ) structures, with a shared spin–orbit shift and, unless the value is vertical, zero-point energy. A member may never have been made. The check that follows covers only the members that are marked as within it. On 24 measured vertical ionisation energies of transition metals' compounds (d⁰ and d¹⁰ halides and oxides, metallocenes and two carbonyls), ωB97M-V is off by a mean of 0.22 eV (2.3%), which passes the limit of 5% that was set beforehand, as do its trends."], "members": [{"member": "HfCl", "note": "The spin–orbit shift, which is only rough for a transition metal's ions, is 0.11 eV for this value. In ωB97M-V, HfCl⁺ at the neutral's structure is a mixture of spins (⟨S²⟩ is 0.46, against 0.00 for a pure singlet), and no energy is corrected for that. Its own record has more doubts.", "ωB97M-V": 7.12, "PBE0-D3(BJ)": 7.05, "r²SCAN-D4": 6.94, "B2GP-PLYP-D3(BJ)": 7.09, "CCSD(T)": 7.19}, {"member": "HfCl2", "note": "In the reference determinant of CCSD(T), HfCl2 is a mixture of spins (⟨S²⟩ is 0.51, against 0.00 for a pure singlet), which makes CCSD(T) and B2GP-PLYP-D3(BJ) less sure.", "ωB97M-V": 8.28, "PBE0-D3(BJ)": 8.09, "r²SCAN-D4": 8.15, "B2GP-PLYP-D3(BJ)": 8.03, "CCSD(T)": 8.15}, {"member": "HfCl3", "ωB97M-V": 8.03, "PBE0-D3(BJ)": 8.06, "r²SCAN-D4": 8.1, "B2GP-PLYP-D3(BJ)": 8.01, "CCSD(T)": 8.01}, {"member": "HfCl4", "ωB97M-V": 11.99, "PBE0-D3(BJ)": 11.47, "r²SCAN-D4": 11.15, "B2GP-PLYP-D3(BJ)": 11.83, "CCSD(T)": 12.06}], "agreement": {"margin": 0.05, "all methods": {"on_each_member's_sign": {"agree": 4, "disagree": 0}, "on_each_pair's_order": {"agree": 5, "disagree": 0, "too_close_to_tell": 1}}, "PBE0-D3(BJ) against ωB97M-V": {"on_each_member's_sign": {"agree": 4, "disagree": 0}, "on_each_pair's_order": {"agree": 5, "disagree": 0, "too_close_to_tell": 1}, "mean_difference": -0.187, "mean_absolute_difference_as_percent_of_the_mean_size": 2.3, "mean_absolute_difference_in_changes_between_members_as_percent_of_their_mean_size": 11.9}, "r²SCAN-D4 against ωB97M-V": {"on_each_member's_sign": {"agree": 4, "disagree": 0}, "on_each_pair's_order": {"agree": 5, "disagree": 0, "too_close_to_tell": 1}, "mean_difference": -0.27, "mean_absolute_difference_as_percent_of_the_mean_size": 3.4, "mean_absolute_difference_in_changes_between_members_as_percent_of_their_mean_size": 18.7}, "B2GP-PLYP-D3(BJ) against ωB97M-V": {"on_each_member's_sign": {"agree": 4, "disagree": 0}, "on_each_pair's_order": {"agree": 5, "disagree": 0, "too_close_to_tell": 1}, "mean_difference": -0.115, "mean_absolute_difference_as_percent_of_the_mean_size": 1.3, "mean_absolute_difference_in_changes_between_members_as_percent_of_their_mean_size": 5.5}, "CCSD(T) against ωB97M-V": {"on_each_member's_sign": {"agree": 4, "disagree": 0}, "on_each_pair's_order": {"agree": 6, "disagree": 0}, "mean_difference": -0.0025, "mean_absolute_difference_as_percent_of_the_mean_size": 0.8, "mean_absolute_difference_in_changes_between_members_as_percent_of_their_mean_size": 4.6}}}, {"quantity": "the adiabatic ionisation energy, in eV", "methods_and_checks": ["Single points in PySCF, in a triple-zeta basis with diffuse functions (quadruple zeta for CCSD(T)), on ωB97X-D3(BJ) structures, with a shared spin–orbit shift and, unless the value is vertical, zero-point energy. A member may never have been made. Each ion has the lowest form that any start reached. Other isomers weren't searched for, and may lie lower. The check that follows covers only the members that are marked as within it. On 23 measured adiabatic ionisation energies of transition metals' compounds (small oxides, carbonyls, Cp compounds and three monofluorides), ωB97M-V is off by a mean of 0.22 eV (2.9%), which passes the limit of 5% that was set beforehand, as do its trends."], "members": [{"member": "HfCl", "note": "The spin–orbit shift, which is only rough for a transition metal's ions, is 0.11 eV for this value. In the reference determinant of B2GP-PLYP-D3(BJ), HfCl is a mixture of spins (⟨S²⟩ is 0.90, against 0.75 for a pure doublet), which makes B2GP-PLYP-D3(BJ) less sure. Its own record has more doubts.", "ωB97M-V": 6.98, "PBE0-D3(BJ)": 6.92, "r²SCAN-D4": 6.83, "B2GP-PLYP-D3(BJ)": 6.97, "CCSD(T)": 7.07}, {"member": "HfCl2", "note": "In the reference determinant of CCSD(T), HfCl2 is a mixture of spins (⟨S²⟩ is 0.51, against 0.00 for a pure singlet), which makes CCSD(T) and B2GP-PLYP-D3(BJ) less sure.", "ωB97M-V": 7.66, "PBE0-D3(BJ)": 7.4, "r²SCAN-D4": 7.34, "B2GP-PLYP-D3(BJ)": 7.46, "CCSD(T)": 7.61}, {"member": "HfCl3", "ωB97M-V": 7.78, "PBE0-D3(BJ)": 7.75, "r²SCAN-D4": 7.78, "B2GP-PLYP-D3(BJ)": 7.75, "CCSD(T)": 7.8}, {"member": "HfCl4", "ωB97M-V": 11.42, "PBE0-D3(BJ)": 11.23, "r²SCAN-D4": 11.2, "B2GP-PLYP-D3(BJ)": 11.41, "CCSD(T)": 11.51}], "agreement": {"margin": 0.05, "all methods": {"on_each_member's_sign": {"agree": 4, "disagree": 0}, "on_each_pair's_order": {"agree": 6, "disagree": 0}}, "PBE0-D3(BJ) against ωB97M-V": {"on_each_member's_sign": {"agree": 4, "disagree": 0}, "on_each_pair's_order": {"agree": 6, "disagree": 0}, "mean_difference": -0.135, "mean_absolute_difference_as_percent_of_the_mean_size": 1.6, "mean_absolute_difference_in_changes_between_members_as_percent_of_their_mean_size": 6.1}, "r²SCAN-D4 against ωB97M-V": {"on_each_member's_sign": {"agree": 4, "disagree": 0}, "on_each_pair's_order": {"agree": 6, "disagree": 0}, "mean_difference": -0.173, "mean_absolute_difference_as_percent_of_the_mean_size": 2.0, "mean_absolute_difference_in_changes_between_members_as_percent_of_their_mean_size": 7.7}, "B2GP-PLYP-D3(BJ) against ωB97M-V": {"on_each_member's_sign": {"agree": 4, "disagree": 0}, "on_each_pair's_order": {"agree": 6, "disagree": 0}, "mean_difference": -0.0625, "mean_absolute_difference_as_percent_of_the_mean_size": 0.7, "mean_absolute_difference_in_changes_between_members_as_percent_of_their_mean_size": 4.4}, "CCSD(T) against ωB97M-V": {"on_each_member's_sign": {"agree": 4, "disagree": 0}, "on_each_pair's_order": {"agree": 6, "disagree": 0}, "mean_difference": 0.0375, "mean_absolute_difference_as_percent_of_the_mean_size": 0.7, "mean_absolute_difference_in_changes_between_members_as_percent_of_their_mean_size": 3.6}}}, {"quantity": "the adiabatic electron affinity, in eV", "methods_and_checks": ["Single points in PySCF, in a triple-zeta basis with diffuse functions (quadruple zeta for CCSD(T)), on ωB97X-D3(BJ) structures, with a shared spin–orbit shift and, unless the value is vertical, zero-point energy. A member may never have been made. Each ion has the lowest form that any start reached. Other isomers weren't searched for, and may lie lower. The check that follows covers only the members that are marked as within it. On 36 measured adiabatic electron affinities of transition metals' compounds (mostly oxides and carbonyls, with only two halides), ωB97M-V is off by a mean of 0.20 eV (9.8%), which passes the limit of 12% that was set beforehand, as do its trends."], "members": [{"member": "HfCl", "note": "The spin–orbit shift, which is only rough for a transition metal's ions, is 0.14 eV for this value. In the reference determinant of B2GP-PLYP-D3(BJ), HfCl is a mixture of spins (⟨S²⟩ is 0.90, against 0.75 for a pure doublet), which makes B2GP-PLYP-D3(BJ) less sure.", "ωB97M-V": 0.33, "PBE0-D3(BJ)": 0.51, "r²SCAN-D4": 0.6, "B2GP-PLYP-D3(BJ)": 0.36, "CCSD(T)": 0.38}, {"member": "HfCl2", "note": "In the reference determinant of CCSD(T), HfCl2 is a mixture of spins (⟨S²⟩ is 0.51, against 0.00 for a pure singlet), which makes CCSD(T) and B2GP-PLYP-D3(BJ) less sure.", "ωB97M-V": 1.25, "PBE0-D3(BJ)": 1.28, "r²SCAN-D4": 1.24, "B2GP-PLYP-D3(BJ)": 1.35, "CCSD(T)": 1.35}, {"member": "HfCl3", "ωB97M-V": 1.34, "PBE0-D3(BJ)": 1.2, "r²SCAN-D4": 1.1, "B2GP-PLYP-D3(BJ)": 1.33, "CCSD(T)": 1.45}, {"member": "HfCl4", "ωB97M-V": 1.18, "PBE0-D3(BJ)": 1.12, "r²SCAN-D4": 1.12, "B2GP-PLYP-D3(BJ)": 1.07, "CCSD(T)": 1.14}], "agreement": {"margin": 0.05, "all methods": {"on_each_member's_sign": {"agree": 4, "disagree": 0}, "on_each_pair's_order": {"agree": 4, "disagree": 1, "too_close_to_tell": 1}}, "PBE0-D3(BJ) against ωB97M-V": {"on_each_member's_sign": {"agree": 4, "disagree": 0}, "on_each_pair's_order": {"agree": 5, "disagree": 1}, "mean_difference": 0.0025, "mean_absolute_difference_as_percent_of_the_mean_size": 10.0, "mean_absolute_difference_in_changes_between_members_as_percent_of_their_mean_size": 33.9}, "r²SCAN-D4 against ωB97M-V": {"on_each_member's_sign": {"agree": 4, "disagree": 0}, "on_each_pair's_order": {"agree": 4, "disagree": 1, "too_close_to_tell": 1}, "mean_difference": -0.01, "mean_absolute_difference_as_percent_of_the_mean_size": 14.1, "mean_absolute_difference_in_changes_between_members_as_percent_of_their_mean_size": 51.0}, "B2GP-PLYP-D3(BJ) against ωB97M-V": {"on_each_member's_sign": {"agree": 4, "disagree": 0}, "on_each_pair's_order": {"agree": 5, "disagree": 0, "too_close_to_tell": 1}, "mean_difference": 0.0025, "mean_absolute_difference_as_percent_of_the_mean_size": 6.1, "mean_absolute_difference_in_changes_between_members_as_percent_of_their_mean_size": 21.6}, "CCSD(T) against ωB97M-V": {"on_each_member's_sign": {"agree": 4, "disagree": 0}, "on_each_pair's_order": {"agree": 6, "disagree": 0}, "mean_difference": 0.055, "mean_absolute_difference_as_percent_of_the_mean_size": 7.3, "mean_absolute_difference_in_changes_between_members_as_percent_of_their_mean_size": 16.1}}}, {"quantity": "the peak of the total cross section for ionisation by electrons, in Å²", "methods_and_checks": ["The binary-encounter-Bethe (BEB) model, on PySCF's Hartree–Fock orbitals with its threshold moved to DFT's ionisation energy, or on G₀W₀'s levels from ωB97X-D3(BJ). Both have core potentials beyond Ne. On 1 measured peak cross section of a transition metal's compound, BEB on Hartree–Fock's levels is off by 0.30 Å² (2.0%), but that is too few to judge."], "members": [{"member": "HfCl", "note": "In the reference determinant of B2GP-PLYP-D3(BJ), HfCl is a mixture of spins (⟨S²⟩ is 0.90, against 0.75 for a pure doublet), which makes B2GP-PLYP-D3(BJ) less sure.", "BEB on Hartree–Fock's levels": 9.36, "BEB on G₀W₀'s levels": 10.0}, {"member": "HfCl2", "note": "In the reference determinant of CCSD(T), HfCl2 is a mixture of spins (⟨S²⟩ is 0.51, against 0.00 for a pure singlet), which makes CCSD(T) and B2GP-PLYP-D3(BJ) less sure.", "BEB on Hartree–Fock's levels": 11.0, "BEB on G₀W₀'s levels": 12.1}, {"member": "HfCl3", "BEB on Hartree–Fock's levels": 13.0, "BEB on G₀W₀'s levels": 14.5}, {"member": "HfCl4", "BEB on Hartree–Fock's levels": 15.4, "BEB on G₀W₀'s levels": 17.0}], "agreement": {"BEB on G₀W₀'s levels against BEB on Hartree–Fock's levels": {"on_each_member's_sign": {"agree": 4, "disagree": 0}, "on_each_pair's_order": {"agree": 6, "disagree": 0}, "mean_difference": 1.21, "mean_absolute_difference_as_percent_of_the_mean_size": 9.9, "mean_absolute_difference_in_changes_between_members_as_percent_of_their_mean_size": 16.3}}}, {"quantity": "the mean static electronic polarisability, in Å³", "methods_and_checks": ["ωB97M-V without its VV10 term, in PySCF, with all electrons in x2c-TZVPPall and diffuse functions. The polarisability is the electronic part alone, from the dipole in small static fields. The check that follows covers only the members that are marked as within it. On 16 measured polarisabilities (of hydrides, halides, three metallocenes and OsO4), ωB97M-V is off by a mean of 0.31 Å³ (3.6%), which passes the limit of 6% that was set beforehand, as do its trends."], "members": [{"member": "HfCl", "note": "In the reference determinant of B2GP-PLYP-D3(BJ), HfCl is a mixture of spins (⟨S²⟩ is 0.90, against 0.75 for a pure doublet), which makes B2GP-PLYP-D3(BJ) less sure.", "ωB97M-V": 14.1}, {"member": "HfCl2", "note": "In the reference determinant of CCSD(T), HfCl2 is a mixture of spins (⟨S²⟩ is 0.51, against 0.00 for a pure singlet), which makes CCSD(T) and B2GP-PLYP-D3(BJ) less sure.", "ωB97M-V": 12.6}, {"member": "HfCl3", "ωB97M-V": 12.6}, {"member": "HfCl4", "ωB97M-V": 13.9}]}]}